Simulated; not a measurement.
{"formula": "EuHAsO4", "space_group": "P2/c", "property": "orbital make-up of the electronic states", "method": {"name": "r²SCAN, with Löwdin's projections of the states", "program": "our DFT code", "known_error": "In our tests on 61 crystals, our DFT code and VASP agreed within 0.05 eV on a centre and 1 point on a share nine times in ten, but another choice of orbitals often changes a share by 10 to 60% of itself, and typically moves a centre by 0.1 eV, or by 0.3 for an early metal's d and 0.7 for a metal's p."}, "notes": ["Our DFT code projects the states on free atoms' orbitals, made orthogonal by Löwdin's method, and our own script averages over energy, so counts and shares are approximate.", "A shell's centre is the mean energy of the middle 80% of its filled states, over all its element's atoms, and its marks are the means around their 10% and 90% points. Its count includes its share of the bonds, so a formally empty shell has one too.", "Energies are from the Fermi level, and states are counted down to −12 eV, or −17 for As 4s. A shell may have gaps between its marks, so its centre is a mean and needn't be a level. Weight in a distant band can pull a mark far out, and the centre too.", "Densities of states are of both spins, and are converged to about 5%, except beside narrow peaks and in dips. Those at the Fermi level are averaged over about 0.1 eV, so beside a steep edge they take in its tail.", "Most metals' empty p shells aren't projected on, so their neighbours' counts and shares take in part of that weight.", "The d shell of Eu is wide enough to take in part of the neighbours' states, so its weight in the filled states and at the Fermi level can be too high.", "These states are calculated without spin–orbit coupling, which would split Eu 4f.", "The remaining notes are on the crystal's structure and ground state.", "r²SCAN can make the volume of a compound of divalent Eu 5% too small.", "r²SCAN can choose the wrong magnetic order in a metal."], "caution": "Some of these results are doubtful; see the notes after them.", "structure": {"cell": {"a": 4.832, "b": 6.074, "c": 5.891, "beta": 91.55}, "sites": [["Eu", "2e", 0, 0.2441, 0.25], ["H", "2b", 0.5, 0.5, 0], ["As", "2f", 0.5, 0.7864, 0.25], ["O", "4g", 0.26, 0.0808, 0.5936], ["O", "4g", 0.3136, 0.3939, 0.918]], "relaxed_in": "r²SCAN", "starting_structure": "a calculated one from the Open Quantum Materials Database"}, "values": {"filled_shells": {"Eu 5d": {"electrons_per_atom": 0.7, "centre_eV": -6.89, "lower_mark_eV": -9.3, "upper_mark_eV": -4.8}, "Eu 4f": {"electrons_per_atom": 7.0, "centre_eV": -0.09, "lower_mark_eV": -0.2, "upper_mark_eV": 0.0}, "H 1s": {"electrons_per_atom": 0.3, "centre_eV": -10.53, "lower_mark_eV": -11.4, "upper_mark_eV": -8.4}, "As 4s": {"electrons_per_atom": 0.6, "centre_eV": -12.8, "lower_mark_eV": -13.1, "upper_mark_eV": -11.1}, "As 4p": {"electrons_per_atom": 1.2, "centre_eV": -8.94, "lower_mark_eV": -10.4, "upper_mark_eV": -7.6}, "O 2p": {"electrons_per_atom": 4.7, "centre_eV": -6.68, "lower_mark_eV": -9.5, "upper_mark_eV": -5.1}}, "states_at_the_fermi_level_per_eV_per_atom": 0.13, "mean_states_per_eV_per_atom_in_ranges_from_the_fermi_level": {"−1.5 to 0 eV": 0.67, "−0.3 to 0 eV": 3.33, "0 to 0.3 eV": 0.019, "0 to 1.5 eV": 0.11}, "shares_at_the_fermi_level_percent": {"Eu 4f": 98, "O 2p": 1}, "states_at_the_fermi_level_per_eV_per_atom_of_its_element": {"Eu 5d": 0.004, "Eu 4f": 0.92, "H 1s": 0.0, "As 4s": 0.001, "As 4p": 0.001, "O 2p": 0.001}}, "ground_state": {"method": "r²SCAN", "program": "our DFT code", "energy_above_hull_meV_per_atom": 96, "magnetic_order": "ferromagnetic", "kind_of_order_is_decided_in_this_method": false}, "notes_on_the_results": {"notes": ["What a shell has below the lowest energy that is counted, as in the 2s bands of N, O and F, is left out, so its count can be short. That limit may run through a band here, so the marks and centres of H 1s and As 4p may depend on it.", "Averaged over about 0.1 eV, the curve that gives the ranges' means has 2.770 at its own Fermi level, so the figures at the Fermi level depend much on how the states are smeared and sampled.", "Within 1.5 eV of the Fermi level the density of states, per eV and atom and averaged over about 0.1 eV, is highest (4.70) at −0.10 eV. It stays above half of that from −0.18 to +0.03 eV. Unaveraged, it is under 0.002, as in a gap or a very light band, from about −4.51 to −0.26 eV.", "The remaining notes are on the crystal's structure and ground state.", "The magnetic order is undecided, since the lowest states are too close to rank with confidence.", "r²SCAN puts europium's filled 4f states too high, which often closes a gap, and then makes its magnetic order unreliable. In that functional the crystal's electrons nearly fill whole bands, so the real one may well be a semiconductor."]}, "run_times": {"this_property": ["Our DFT code, r²SCAN single point with density of states (14 atoms, 288 k-points, 1,694-point k-mesh for the density of states, spin-polarised): 2.1 min on 16 vCPUs (Intel Xeon)."]}}